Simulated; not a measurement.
{"formula": "SrCa2Ga", "space_group": "Cmcm", "property": "plasma frequency and Fermi velocity", "method": {"name": "r²SCAN", "program": "The DFT code and BoltzTraP2 26.3.1", "known_error": "In our tests on 28 metals, its plasma frequencies missed the measured ones by 13% in the median and were mostly too high, most of all in the magnets Fe and FeSn, at 1.7 and 2.6 times the measured."}, "notes": ["BoltzTraP2 interpolated the bands from 144 irreducible k-points. The sums over the Fermi surface are at 300 K, without spin–orbit coupling. The plasma frequency is Drude's, unscreened. All electrons are taken to have one mean free path λ, which isn't calculated. Correlations that make electrons heavier are left out.", "These are the figures of the magnetic order that is given, and can change much with that order."], "caution": "The crystal's structure or ground state is in some doubt; see the notes after the results.", "values": {"plasma_frequency_eV": 1.39, "rms_fermi_velocity_1e5_m_per_s": 2.69, "resistivity_times_mean_free_path_1e-16_ohm_m2": 76.0, "lowest_plasma_frequency_eV": 1.24, "highest_plasma_frequency_eV": 1.46, "resistivity_times_mean_free_path_along_best_axis_1e-16_ohm_m2": 72.5, "resistivity_times_mean_free_path_along_worst_axis_1e-16_ohm_m2": 80.7, "spin_polarisation_of_current_percent": 31}, "structure": {"cell": {"a": 5.254, "b": 12.6, "c": 8.567}, "sites": [["Sr", "4c", 0, 0.0557, 0.25], ["Ca", "8f", 0, 0.3411, 0.0477], ["Ga", "4c", 0, 0.7942, 0.25]], "relaxed_in": "r²SCAN", "starting_structure": "a calculated one from the Alexandria database"}, "ground_state": {"method": "r²SCAN", "program": "dft", "energy_above_hull_meV_per_atom": 26, "magnetic_order": "ferromagnetic", "kind_of_order_is_decided_in_this_method": false}, "notes_on_the_results": {"notes": ["The plasma frequency is 1.46 eV along c, 1.45 along b and 1.24 along a, with a root mean square of 1.39.", "The resistivity times λ is 72.5 × 10⁻¹⁶ Ω m² along c, 75.2 along b and 80.7 along a, with a harmonic mean of 76.0.", "The mean plasma frequency is 1.12 eV for the majority spin and 0.82 eV for the minority spin, which add in squares. In these sums the two spins have 0.30 and 0.07 states per eV and atom, with root-mean-square velocities of 2.40 and 3.71 × 10⁵ m/s. With one relaxation time, the current's spin polarisation is 31%, in favour of the majority spin.", "The remaining notes are on the crystal's structure and ground state.", "The magnetic order is undecided, since a rougher run with opposed spins, which are slight within the atomic spheres, ended near or below parallel spins and wasn't followed up. DFT often gives a metal weak moments that the real one lacks, so this one's may not be real."]}, "run_times": {"this_property": ["r²SCAN single point with band energies, 3 runs (8 atoms, 320 k-points, spin-polarised): from 23 s (bands at 60 k-points) to 38 s (bands at 320 k-points) on 16 vCPUs, summing to 85 s.", "BoltzTraP2, band interpolation and Boltzmann transport, 2 runs (8 atoms, 10 bands): 3 s (60 irreducible k-points) and 3 s (144 irreducible k-points) on 4 vCPUs (AMD EPYC).", "Together these used 23 vCPU-minutes."]}}